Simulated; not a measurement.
{"formula": "C6H12N2O6P2Zn2", "space_group": "P2_1/c", "property": "orbital make-up of the electronic states", "method": {"name": "r²SCAN+rVV10, with Löwdin's projections of the states", "program": "our DFT code", "known_error": "In our tests on 61 crystals, our DFT code and VASP agreed within 0.05 eV on a centre and 1 point on a share nine times in ten, but another choice of orbitals often changes a share by 10 to 60% of itself, and typically moves a centre by 0.1 eV, or by 0.3 for an early metal's d and 0.7 for a metal's p."}, "notes": ["Our DFT code projects the states on free atoms' orbitals, made orthogonal by Löwdin's method, and our own script averages over energy, so counts and shares are approximate.", "A shell's centre is the mean energy of the middle 80% of its filled states, over all its element's atoms, and its marks are the means around their 10% and 90% points. Its count includes its share of the bonds, so a formally empty shell has one too.", "In our tests against measurement (in arXiv:1505.05245 and arXiv:2007.11150), r²SCAN put the d states of Zn and Cd 1.6 to 3.2 eV too high.", "Energies are from the valence-band top, and states are counted down to −12 eV, or −17 for Zn 3d. A shell may have gaps between its marks, so its centre is a mean and needn't be a level. Weight in a distant band can pull a mark far out, and the centre too.", "The shares of the highest filled and the lowest empty state are means over any states that are degenerate with them. Those within 0.3 eV can differ, since a flatter band nearby can outweigh that state.", "The remaining notes are on the crystal's structure and ground state.", "The gap in r²SCAN+rVV10 is typically 20 to 30% too narrow, by our tests."], "caution": "Some of these results are doubtful; see the notes after them.", "structure": {"cell": {"a": 6.105, "b": 10.588, "c": 9.44, "beta": 118.27}, "sites": [["N", "4e", 0.0878, 0.1246, 0.0669], ["H", "4e", 0.0075, 0.2098, 0.6536], ["H", "4e", 0.0737, 0.6079, 0.6847], ["H", "4e", 0.099, 0.7082, 0.0567], ["H", "4e", 0.1254, 0.5946, 0.3152], ["H", "4e", 0.2552, 0.1217, 0.9162], ["H", "4e", 0.298, 0.5942, 0.5286], ["Zn", "4e", 0.4321, 0.1055, 0.2741], ["C", "4e", 0.0544, 0.2361, 0.5595], ["C", "4e", 0.0975, 0.0782, 0.9218], ["C", "4e", 0.1239, 0.5636, 0.4248], ["P", "4e", 0.3407, 0.1556, 0.5955], ["O", "4e", 0.3328, 0.1387, 0.4339], ["O", "4e", 0.3415, 0.0304, 0.6771], ["O", "4e", 0.4499, 0.7443, 0.792]], "relaxed_in": "r²SCAN+rVV10", "starting_structure": "a measured one from the Crystallography Open Database"}, "values": {"filled_shells": {"N 2p": {"electrons_per_atom": 3.6, "centre_eV": -4.47, "lower_mark_eV": -9.9, "upper_mark_eV": -0.2}, "H 1s": {"electrons_per_atom": 0.7, "centre_eV": -5.03, "lower_mark_eV": -10.2, "upper_mark_eV": -1.7}, "Zn 3d": {"electrons_per_atom": 9.9, "centre_eV": -4.07, "lower_mark_eV": -5.6, "upper_mark_eV": -2.1}, "C 2p": {"electrons_per_atom": 3.0, "centre_eV": -4.64, "lower_mark_eV": -8.3, "upper_mark_eV": -1.7}, "P 3p": {"electrons_per_atom": 1.3, "centre_eV": -4.99, "lower_mark_eV": -9.0, "upper_mark_eV": -2.3}, "O 2p": {"electrons_per_atom": 5.1, "centre_eV": -2.59, "lower_mark_eV": -6.4, "upper_mark_eV": -0.3}}, "shares_within_0.3_eV_of_the_valence_band_top_percent": {"O 2p": 60, "N 2p": 17, "Zn 3d": 7, "C 2p": 6, "H 1s": 5, "the rest": 4}, "shares_within_0.3_eV_of_the_conduction_band_bottom_percent": {"H 1s": 10, "O 2p": 6, "C 2p": 5, "P 3p": 4, "N 2p": 3, "the rest": 72}, "shares_of_the_highest_filled_state_percent": {"O 2p": 47, "N 2p": 24, "Zn 3d": 8, "H 1s": 7, "C 2p": 7, "P 3p": 1, "the rest": 6}, "shares_of_the_lowest_empty_state_percent": {"H 1s": 10, "O 2p": 5, "C 2p": 5, "N 2p": 4, "P 3p": 3, "the rest": 72}}, "ground_state": {"method": "r²SCAN+rVV10", "program": "our DFT code", "energy_above_hull_meV_per_atom": 124, "magnetic_order": "none"}, "notes_on_the_results": {"notes": ["What a shell has below the lowest energy that is counted, as in the 2s bands of N, O and F, is left out, so its count can be short. That limit may run through a band here, so the marks and centres of H 1s may depend on it.", "The rest of the states lies in shells that aren't named, such as most elements' outer s, or in no orbital, as between the atoms. At the conduction-band bottom it is so large that the named shells are a poor description. Most metals' empty p shells aren't projected on, so their neighbours' counts and shares take in part of that weight."]}, "run_times": {"this_property": ["Our DFT code, r²SCAN+rVV10 single point with density of states (60 atoms, 45 k-points, 420-point k-mesh for the density of states): 3.5 min on 16 vCPUs (AMD EPYC)."]}}